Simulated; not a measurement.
{"material": "amorphous SiO₂/largely crystalline HfO₂ with an oxide layer of 50% Ag and 50% Dy", "family": "dipole layers between amorphous silica and largely crystalline hafnia", "design": {"dopant": "Ag", "codopant": "Dy", "share": 50}, "added_cations_1e14_per_cm2": {"Ag": 3.63, "Dy": 3.63}, "method": "Learned potentials made this structure. NEP89 quenched the two films, and PET-MAD relaxed them, and then, with every mass set to 25 u, melted the middle of the stack at 5000 K, held it at 3200 K for 4.5 ps, cooled it to 1400 K in 9 ps and then to 100 K, and relaxed it. r²SCAN in our DFT code at 500 eV (PAW, Γ point, dipole correction) then relaxed it for up to 12 steps, towards 0.12 eV/Å. Atoms tagged 0 stayed where the potentials put them, and those tagged 2 moved as one body. The undoped stacks' and crystalline oxides' values were calculated beforehand in our DFT code, with the same PAW files. A threshold shift is the vacuum step of a blank, which is the same stack with a layer of HfO₂, less this stack's. The learned potential is poor for open 4f shells, so it melted Y in place of Dy, and only the DFT relaxation tells the two apart. There Dy is trivalent, with its 4f electrons held in the core, so their levels are left out of the gap.", "check_against_measurements": "This method missed its check: for six elements, differences between mean shifts were 0.32 V off, where 0.25 was allowed and predicting no change gives 0.44. That supports a large change's direction, and not its size. The other quantities are unchecked. No measured shift was compared for Ag. Measured with Dy alone, in other stacks: about −0.25 V from a 1 nm cap, of which an unknown share reached the interface (Van Elshocht et al., Journal of Vacuum Science and Technology B 27, 209, 2009).", "limits": "There is no silicon channel, gate metal or fixed charge, and the layer was put at the interface by hand. The potentials have no explicit long-range electrostatics. PET-MAD's energies favour large dipoles more than r²SCAN's do, so it probably exaggerates differences between layers. The slab's free faces can set its gap. The melt's height is fixed by an assumed volume for each oxide, which the added thickness mostly repeats.", "note": "This is one small glass. Its step scatters from glass to glass by 0.6 to 1.2 V, depending on the layer, so only the mean of many is a prediction. A state's shares are as our DFT code divides it among the atoms, and another division would give other shares.", "caution": "Some of these results are doubtful; see the notes after them.", "zero_of_the_shifts": "The blank only adds HfO₂ to HfO₂, which should shift nothing, yet its vacuum step lies 0.26 ± 0.05 V from that of the stack with no layer, for an unknown cause. So the zero of these shifts is unsure by about that much, and those from the blank were mostly more negative than the measured ones.", "threshold_shift_of_all_cells_V": {"mean": -0.834, "standard_error": 0.084, "cells": 120, "mean_from_the_stack_with_no_layer": -0.566}, "r2SCAN": {"vacuum_step_hafnia_less_silica_eV": -0.826, "slab_gap_eV": 2.724, "highest_filled_state_shares": {"Si": 0.01, "O": 0.57, "Hf": 0.02, "Ag": 0.39, "Dy": 0.02}, "lowest_empty_state_shares": {"Si": 0.02, "O": 0.4, "Hf": 0.03, "Ag": 0.51, "Dy": 0.04}, "threshold_shift_V": -0.714, "largest_force_left_eV_per_angstrom": 0.422, "dopants": {"Ag": {"effective_coordination_number": 2.86, "oxygen_bond_angstrom": 2.283, "share_of_its_oxygens_on_Si": 0.42, "share_of_its_oxygens_on_Hf": 0.58}, "Dy": {"effective_coordination_number": 5.14, "oxygen_bond_angstrom": 2.27, "share_of_its_oxygens_on_Si": 0.38, "share_of_its_oxygens_on_Hf": 0.67}}, "Si_O_Si_bridges": 45, "oxygens_on_one_Si": 7, "O_O_bonds": 0}, "structure_from_the_learned_potentials": {"cell_angstrom": [10.5, 10.5, 29.0], "elements": "Si O Si O O O O Si Si Si O Si Si O O O O O Si O O O Si Si O O Si O O Si Si O Si O O O O O Si O O Si O O O O O Si Si O O O O Si Si O O O O O O Si Si O O O O Si O Si O O O Hf Hf O Hf Hf O Hf Hf O O O O O O O O O Hf Hf Hf O O O O O O O Hf Hf Hf Hf O O O O Hf O O O Hf O O Hf O O O O O Hf O O O O O Hf O O O O Hf O Hf Hf Hf Hf O O O O O Hf Ag O Ag O Ag O Dy O O Dy Ag O Dy O Dy O", "tags": "1111100100001101100111010101011000010011100001010010110000011100101110112221112112112111112221111212111212121111121222121121221211121111121112211111111111111111", "positions_angstrom": [[6.082, 6.022, 9.442], [9.395, 9.74, 12.401], [1.569, 4.347, 10.561], [3.401, 1.603, 12.125], [7.06, 0.415, 9.465], [4.228, 0.771, 5.958], [3.615, 0.023, 8.313], [0.414, 6.876, 9.982], [8.544, 1.323, 6.074], [1.654, 8.799, 6.578], [7.317, 7.693, 6.055], [6.32, 3.353, 6.11], [6.999, 3.288, 14.675], [7.204, 3.067, 10.272], [10.498, 6.438, 8.499], [8.57, 2.741, 14.968], [6.662, 6.182, 10.891], [3.289, 8.769, 6.409], [4.272, 9.977, 6.928], [9.835, 7.905, 10.601], [0.942, 0.678, 12.116], [5.842, 2.362, 15.275], [1.027, 1.058, 5.79], [5.95, 3.037, 9.202], [3.034, 5.487, 7.975], [4.705, 2.177, 9.826], [7.544, 6.204, 6.698], [2.019, 7.297, 9.826], [8.376, 9.32, 7.938], [3.842, 1.08, 10.629], [7.702, 2.759, 11.851], [3.107, 3.1, 7.084], [0.102, 6.146, 6.92], [7.594, 2.522, 5.526], [7.888, 10.376, 5.658], [9.234, 1.959, 12.058], [9.104, 5.886, 6.391], [1.35, 9.315, 8.12], [1.882, 1.92, 12.57], [9.688, 0.283, 9.999], [0.462, 5.506, 10.884], [2.081, 4.222, 7.619], [1.308, 1.248, 7.395], [0.946, 4.78, 6.612], [2.177, 1.953, 5.011], [1.358, 3.307, 11.793], [8.712, 1.345, 7.718], [6.55, 10.49, 10.945], [7.343, 9.203, 6.658], [6.665, 4.953, 6.118], [6.941, 1.158, 11.949], [1.139, 9.95, 5.531], [4.886, 10.303, 10.884], [3.22, 6.231, 9.421], [8.544, 0.18, 8.842], [5.803, 9.532, 7.05], [6.145, 2.661, 7.589], [0.892, 7.412, 6.27], [7.179, 6.339, 8.277], [6.616, 3.324, 13.061], [1.399, 3.743, 9.055], [9.913, 0.553, 11.627], [2.012, 0.276, 8.506], [4.918, 3.121, 5.273], [3.034, 5.069, 10.584], [10.025, 1.533, 5.429], [2.298, 0.871, 9.995], [8.724, 8.42, 11.727], [5.453, 4.569, 9.122], [3.613, 2.255, 5.784], [4.671, 6.964, 9.418], [8.53, 7.291, 12.827], [2.035, 9.55, 22.14], [9.041, 7.879, 23.27], [0.302, 5.442, 21.662], [0.22, 6.203, 19.59], [9.049, 2.551, 21.059], [0.311, 5.617, 17.362], [9.05, 4.453, 22.167], [3.585, 5.609, 17.668], [5.521, 7.81, 19.481], [7.291, 6.634, 23.398], [7.786, 0.459, 16.908], [7.301, 0.975, 20.857], [5.539, 1.487, 22.844], [9.426, 4.21, 17.522], [7.304, 8.761, 19.915], [7.064, 8.28, 15.739], [3.684, 1.071, 17.047], [5.544, 1.576, 19.059], [3.782, 0.152, 22.677], [7.283, 0.151, 22.689], [5.538, 7.888, 23.264], [3.729, 8.814, 19.877], [3.801, 3.526, 20.622], [0.313, 8.857, 19.966], [2.037, 1.518, 19.264], [3.793, 9.074, 23.98], [3.555, 8.884, 15.413], [9.041, 1.483, 22.86], [0.356, 0.315, 18.986], [5.301, 2.366, 17.156], [3.747, 0.214, 18.948], [3.802, 5.446, 21.66], [3.744, 6.221, 19.668], [2.04, 1.487, 22.842], [7.352, 6.16, 19.637], [2.03, 6.98, 21.463], [8.989, 2.241, 17.048], [3.886, 0.98, 20.874], [9.062, 1.628, 19.066], [1.932, 7.016, 17.691], [2.042, 2.553, 21.049], [5.552, 4.46, 22.157], [9.087, 9.545, 18.435], [0.28, 0.149, 22.687], [5.532, 6.979, 21.458], [3.791, 6.632, 23.401], [3.987, 6.01, 15.765], [0.287, 9.069, 23.989], [1.993, 9.678, 18.2], [7.258, 0.123, 18.966], [7.281, 9.072, 23.989], [5.383, 7.126, 13.636], [2.05, 4.457, 22.159], [0.292, 6.628, 23.407], [7.295, 3.522, 20.617], [7.306, 5.444, 21.66], [0.234, 5.337, 15.238], [8.623, 4.213, 12.282], [1.931, 4.443, 17.568], [5.54, 9.552, 22.128], [5.107, 7.683, 15.485], [0.2, 1.024, 20.907], [8.673, 9.081, 16.478], [9.085, 7.704, 19.525], [5.543, 2.545, 21.058], [2.037, 7.882, 23.269], [7.035, 4.855, 15.168], [7.2, 3.021, 17.512], [0.297, 3.541, 20.631], [9.044, 6.976, 21.462], [9.035, 9.546, 22.143], [1.979, 7.822, 19.53], [4.777, 8.012, 11.752], [7.276, 9.022, 11.178], [2.024, 2.703, 16.284], [9.107, 7.098, 17.505], [2.12, 6.482, 14.829], [5.452, 6.918, 17.659], [7.222, 5.212, 17.554], [10.433, 9.18, 15.567], [1.501, 2.269, 14.092], [10.168, 3.756, 13.675], [10.059, 7.34, 14.413], [4.958, 4.18, 17.738], [6.981, 5.766, 12.949], [0.237, 1.093, 17.046], [1.929, 10.097, 16.047], [5.538, 9.654, 18.399]]}, "structure_after_r2SCAN": {"cell_angstrom": [10.5, 10.5, 29.0], "elements": "Si O Si O O O O Si Si Si O Si Si O O O O O Si O O O Si Si O O Si O O Si Si O Si O O O O O Si O O Si O O O O O Si Si O O O O Si Si O O O O O O Si Si O O O O Si O Si O O O Hf Hf O Hf Hf O Hf Hf O O O O O O O O O Hf Hf Hf O O O O O O O Hf Hf Hf Hf O O O O Hf O O O Hf O O Hf O O O O O Hf O O O O O Hf O O O O Hf O Hf Hf Hf Hf O O O O O Hf Ag O Ag O Ag O Dy O O Dy Ag O Dy O Dy O", "tags": "1111100100001101100111010101011000010011100001010010110000011100101110112221112112112111112221111212111212121111121222121121221211121111121112211111111111111111", "positions_angstrom": [[6.094, 6.004, 9.464], [9.314, 9.686, 12.353], [1.543, 4.299, 10.528], [3.366, 1.532, 12.124], [7.052, 0.361, 9.454], [4.228, 0.771, 5.958], [3.615, 0.023, 8.313], [0.408, 6.842, 9.99], [8.544, 1.323, 6.074], [1.654, 8.799, 6.578], [7.317, 7.693, 6.055], [6.32, 3.353, 6.11], [6.456, 2.854, 14.343], [7.216, 2.956, 10.169], [10.498, 6.438, 8.499], [7.982, 2.178, 14.656], [6.718, 6.113, 10.897], [3.289, 8.769, 6.409], [4.272, 9.977, 6.928], [9.81, 7.836, 10.628], [0.903, 0.573, 12.073], [5.27, 1.888, 14.824], [1.027, 1.058, 5.79], [5.919, 3.016, 9.182], [3.034, 5.487, 7.975], [4.692, 2.146, 9.829], [7.544, 6.204, 6.698], [2.013, 7.266, 9.855], [8.376, 9.32, 7.938], [3.827, 1.047, 10.628], [7.575, 2.65, 11.76], [3.107, 3.1, 7.084], [0.102, 6.146, 6.92], [7.594, 2.522, 5.526], [7.888, 10.376, 5.658], [9.178, 1.874, 11.905], [9.104, 5.886, 6.391], [1.35, 9.315, 8.12], [1.824, 1.845, 12.506], [9.727, 0.199, 9.939], [0.448, 5.462, 10.878], [2.081, 4.222, 7.619], [1.308, 1.248, 7.395], [0.946, 4.78, 6.612], [2.177, 1.953, 5.011], [1.343, 3.212, 11.696], [8.712, 1.345, 7.718], [6.51, 10.391, 10.904], [7.343, 9.203, 6.658], [6.665, 4.953, 6.118], [6.919, 1.028, 11.93], [1.139, 9.95, 5.531], [4.843, 10.233, 10.861], [3.226, 6.208, 9.439], [8.544, 0.18, 8.842], [5.803, 9.532, 7.05], [6.145, 2.661, 7.589], [0.892, 7.412, 6.27], [7.179, 6.339, 8.277], [6.259, 3.194, 12.745], [1.377, 3.718, 9.021], [9.882, 0.464, 11.56], [2.012, 0.276, 8.506], [4.918, 3.121, 5.273], [3.009, 5.024, 10.579], [10.025, 1.533, 5.429], [2.285, 0.866, 9.989], [8.653, 8.345, 11.705], [5.45, 4.553, 9.134], [3.613, 2.255, 5.784], [4.678, 6.928, 9.449], [8.388, 7.252, 12.822], [1.427, 8.756, 21.767], [8.433, 7.084, 22.897], [-0.306, 4.648, 21.288], [-0.391, 5.44, 19.263], [8.439, 1.76, 20.691], [-0.224, 4.847, 17.186], [8.442, 3.658, 21.794], [2.992, 4.859, 17.302], [4.923, 7.029, 19.128], [6.684, 5.839, 23.025], [7.189, -0.352, 16.5], [6.69, 0.19, 20.476], [4.931, 0.692, 22.471], [8.88, 3.412, 17.1], [6.699, 8.009, 19.558], [6.586, 7.354, 15.212], [3.136, 0.295, 16.666], [4.933, 0.812, 18.66], [3.174, -0.643, 22.304], [6.675, -0.644, 22.315], [4.93, 7.093, 22.89], [3.151, 8.074, 19.538], [3.197, 2.744, 20.251], [-0.284, 8.096, 19.6], [1.431, 0.749, 18.88], [3.186, 8.279, 23.607], [3.129, 8.256, 15.122], [8.434, 0.688, 22.487], [-0.26, -0.462, 18.616], [4.734, 1.621, 16.711], [3.182, -0.538, 18.579], [3.194, 4.651, 21.287], [3.182, 5.472, 19.302], [1.433, 0.692, 22.469], [6.726, 5.411, 19.302], [1.422, 6.185, 21.09], [8.377, 1.453, 16.671], [3.279, 0.21, 20.504], [8.464, 0.85, 18.686], [1.367, 6.28, 17.366], [1.438, 1.767, 20.677], [4.944, 3.665, 21.784], [8.478, 8.774, 18.061], [-0.327, -0.646, 22.314], [4.924, 6.184, 21.084], [3.183, 5.837, 23.028], [3.307, 5.313, 15.396], [-0.321, 8.274, 23.615], [1.414, 8.918, 17.861], [6.653, -0.653, 18.574], [6.673, 8.277, 23.616], [4.763, 6.46, 13.277], [1.443, 3.662, 21.786], [-0.316, 5.833, 23.034], [6.689, 2.742, 20.229], [6.699, 4.649, 21.287], [0.036, 4.766, 15.146], [8.411, 4.039, 12.374], [1.369, 3.687, 17.473], [4.932, 8.757, 21.755], [4.525, 6.924, 15.195], [-0.406, 0.236, 20.531], [8.121, 8.227, 16.088], [8.471, 6.963, 19.182], [4.938, 1.756, 20.682], [1.43, 7.088, 22.896], [6.519, 4.352, 15.012], [6.61, 2.226, 17.168], [-0.316, 2.754, 20.258], [8.436, 6.181, 21.089], [8.427, 8.752, 21.77], [1.412, 7.083, 19.191], [4.626, 8.09, 11.904], [7.205, 8.922, 11.136], [1.448, 1.856, 16.273], [8.485, 6.318, 17.194], [2.036, 5.227, 13.574], [4.877, 6.158, 17.286], [6.65, 4.432, 17.268], [9.896, 8.343, 15.306], [1.367, 2.216, 13.99], [9.804, 3.237, 13.782], [9.947, 6.391, 13.993], [4.364, 3.412, 17.318], [6.817, 5.663, 12.987], [-0.361, 0.328, 16.656], [1.374, 9.271, 15.734], [4.944, 8.864, 18.017]]}, "notes_on_the_results": {"known_limit": "Where our DFT code holds a lanthanide's 4f shell in the core, it uses pslibrary's PAW files with an added f projector. That projector was set by agreement with VASP, so a repeat in VASP isn't wholly independent. "}, "run_times": ["melt and quench of 2 cells with the learned potential PET-MAD, 64 runs (160 atoms): 2,062 to 4,887 s each on 4 vCPUs (AMD EPYC, Intel Xeon).", "r²SCAN relaxation in our DFT code, 120 runs (160 atoms): 135 to 909 s each on 16 vCPUs (AMD EPYC, Intel Xeon).", "HSE06 single point in our DFT code, 3 runs (160 atoms): 547 to 818 s each on 16 vCPUs (AMD EPYC)."]}